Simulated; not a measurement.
{"formula": "EuCu5In", "space_group": "R-3m", "property": "plasma frequency and Fermi velocity", "method": {"name": "r²SCAN", "program": "The DFT code and BoltzTraP2 26.3.1", "known_error": "In our tests on 28 metals, its plasma frequencies missed the measured ones by 13% in the median and were mostly too high, most of all in the magnets Fe and FeSn, at 1.7 and 2.6 times the measured."}, "notes": ["These are the figures of the magnetic order that is given, and can change much with that order.", "The remaining notes are on the crystal's structure and ground state.", "r²SCAN puts Eu's filled 4f levels too high, which narrows the gap of a compound of divalent Eu or closes it, and its volume can be 5% too small. It also binds trivalent Eu too weakly, by about 0.6 eV for each Eu atom beyond its usual error, in our test against measurement.", "r²SCAN can choose the wrong magnetic order in a metal."], "caution": "Some of these results are doubtful; see the notes after them.", "values": {"plasma_frequency_eV": null, "rms_fermi_velocity_1e5_m_per_s": null, "resistivity_times_mean_free_path_1e-16_ohm_m2": null}, "structure": {"cell": {"a": 5.042, "c": 30.181}, "sites": [["Eu", "3a", 0, 0, 0], ["Eu", "3b", 0, 0, 0.5], ["Cu", "6c", 0, 0, 0.1659], ["Cu", "6c", 0, 0, 0.3012], ["Cu", "18h", 0.1664, 0.8336, 0.901], ["In", "6c", 0, 0, 0.3892]], "relaxed_in": "r²SCAN", "starting_structure": "a measured one from the Crystallography Open Database"}, "ground_state": {"method": "r²SCAN", "program": "dft", "energy_above_hull_meV_per_atom": 6, "magnetic_order": "antiferromagnetic"}, "notes_on_the_results": {"notes": ["The sums over the Fermi surface are at 300 K, without spin–orbit coupling. The plasma frequency is Drude's, unscreened. All electrons are taken to have one mean free path λ, which isn't calculated. Correlations that make electrons heavier are left out. The figures below failed a check, so they are only a guide, and aren't given as values.", "The plasma frequency is 2.79 eV in the ab plane and 3.02 along c, with a root mean square of 2.87. The root-mean-square velocity is 3.32 × 10⁵ m/s. On their own k-mesh, these sums have 0.45 states per eV and atom at the Fermi level.", "The resistivity times λ is 22.7 × 10⁻¹⁶ Ω m² in the ab plane and 20.1 along c, with a harmonic mean of 21.8.", "These figures aren't settled: between the two densest k-meshes that were used, the lowest, the middle and the highest plasma frequency differ by 0.13, 0.16 and 0.25 eV, and their root mean square by 6%.", "These figures fail our check of the slopes at some points, where the interpolated ones are about 6% too shallow."]}, "run_times": {"this_property": ["r²SCAN single point with band energies, 43 runs (56 atoms, 100 k-points, spin-polarised): from 3.8 min (bands at 32 k-points) to 8.0 min (bands at 80 k-points) on 16 vCPUs (AMD EPYC), summing to 4.1 h.", "BoltzTraP2, band interpolation and Boltzmann transport, 5 runs (56 atoms, 82 bands): from 7 s (32 irreducible k-points) to 26 s (1,324 irreducible k-points) on 4 vCPUs (AMD EPYC), summing to 56 s.", "Together these used 66 vCPU-hours."]}}